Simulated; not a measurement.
{"formula": "YCuS2", "space_group": "Pnma", "property": "point defect", "of": {"defect": "Cu on Y's site"}, "method": {"name": "DD-RSH-CAM supercell at one k-point, with the atoms held where r²SCAN left them after a search in PBEsol, and corrected for its size", "program": "VASP 6.6.1, with our DFT code for the band gap and the permittivities, and pydefect 0.10.1 for the correction", "known_error": "This sort of defect wasn't checked systematically, but donors' levels deeper than 0.1 eV were 0.4 eV from measured ones on average, and anion vacancies' 0.2 eV."}, "notes": ["Charges from 0 to −4 were calculated, in a supercell of 64 atoms whose images lie 10.1 Å apart. There, at one mean-value k-point, away from Γ, VASP relaxed 14 defect structures with PBEsol, and then, with r²SCAN, the best at each charge that the defect held. A relaxation stops, often at its first step in the second functional, once it is predicted to gain under 4 meV more in the first or 8 meV in the second, and that gain is counted. One that runs out of steps may have up to 50 meV left. The size correction (after Kumagai and Oba) uses a static permittivity of 13.3 to 16.0 by axis.", "Where Cu has a partly filled d or f shell, its levels are less sure, since its structures and spins are r²SCAN's, and a hybrid too can misplace such a shell.", "Only the nearest neighbours are listed, so longer bonds may be left out.", "The remaining notes are on the crystal's structure and ground state.", "r²SCAN puts Cu's and Ag's filled d levels too high, so such a compound's gap is typically 0.6 to 1.1 eV too narrow, and can close."], "caution": "Some of these results are doubtful; see the notes after them.", "structure": {"cell": {"a": 13.454, "b": 3.946, "c": 6.245}, "sites": [["Y", "4c", 0.1345, 0.25, 0.0023], ["Cu", "4c", 0.4565, 0.25, 0.1218], ["S", "4c", 0.2979, 0.25, 0.2562], ["S", "4c", 0.4612, 0.25, 0.7461]], "relaxed_in": "r²SCAN", "starting_structure": "a measured one from the Crystallography Open Database"}, "values": {"host_band_gap_eV": 3.1, "stable_charges": [0, -1, -2], "further_charges_may_be_stable": true, "transition_levels": [{"charges": "0/-1", "above_valence_band_eV": null, "below_conduction_band_eV": null}, {"charges": "-1/-2", "above_valence_band_eV": 1.61, "below_conduction_band_eV": 1.49}]}, "ground_state": {"method": "r²SCAN", "program": "our DFT code", "energy_above_hull_meV_per_atom": 0, "magnetic_order": "none"}, "notes_on_the_results": {"notes": ["VASP then ran DD-RSH-CAM on four of the defect's structures and on the perfect cell, with the atoms held. Those are the states that were stable in r²SCAN or might become so, and the hybrid hasn't tested any other charge. The valence-band top is the perfect cell's highest level, moved by r²SCAN's step from its k-point to the true top, and the gap of 3.1 eV is DD-RSH-CAM's by our DFT code. DD-RSH-CAM's share of exact exchange falls from 100% at short range to 14% at long range, which is the inverse of the crystal's electronic permittivity, and is half way between at 0.4 Å. In our tests DD-RSH-CAM gives Cu₂O its measured gap, but makes those of CuCl, CuBr and CuI 0.5 to 0.8 eV too wide.", "As the Fermi level rises through the gap, the defect's charge goes from 0 to −1, then −2. (0/−1) isn't settled: at a charge of 0, a further hole may well be held like the one before it, but this method can't show by how much. (−1/−2) lies 1.61 eV above the valence-band top and 1.49 eV below the conduction-band bottom. It isn't known whether the defect can turn positive.", "Counting from the valence-band top, the study from r²SCAN's energies, in HSE06's gap of 2.7 eV, has (0/−1) not settled; (−1/−2) at 1.14 eV. That puts (−1/−2) 1.53 eV below HSE06's conduction-band bottom.", "At a charge of −2, it has 3 S at 2.24 Å, where Y had 6 S at 2.66 to 2.81 Å (of which 3 S are now 3.96 Å away), and lies 1.5 Å off the site. At a charge of −1, with one unpaired electron and 88% of the atoms' spin on one Cu, it has 3 S at 2.22 to 2.25 Å, where Y had 6 S at 2.66 to 2.81 Å (of which 3 S are now 3.81 to 3.86 Å away), and lies 1.4 Å off the site.", "These further numbers aren't settled. By DD-RSH-CAM's own states, at 0, −1 and −2, (0/−1) lies 0.48 eV inside the valence band. The energy of so spread a hole depends on the cell. At its one k-point, the perfect crystal's highest filled level lies 0.14 eV below the valence-band top, and the hole gains up to 0.23 eV by exchange with itself.", "Another form of this crystal is 1 meV per atom lower, so this one may be unstable to a distortion that this supercell can't hold."]}, "run_times": {"this_property": ["Our DFT code, r²SCAN DFPT permittivity and Born charges with their ground state (16 atoms, 48 k-points, further k-points of its own for the field's response): 52 s on 16 vCPUs (AMD EPYC).", "Our DFT code, RPA@r²SCAN dielectric matrix at one q-point with its ground state (16 atoms, 4 k-points, 1,383 empty bands, 150 eV screening cutoff): 49 s on 16 vCPUs (AMD EPYC).", "Our DFT code, DD-RSH-CAM single point (16 atoms, 30 k-points): 91 s on 16 vCPUs (AMD EPYC).", "Our DFT code, DD-RSH-CAM's screened stand-in single point with band energies (16 atoms, 30 k-points, bands at 4 k-points): 1.9 min on 16 vCPUs (AMD EPYC).", "Our DFT code, r²SCAN single point (16 atoms, 30 k-points): 10 s on 4 vCPUs (AMD EPYC).", "Our DFT code, HSE06 single point with band energies (16 atoms, 30 k-points, bands at 4 k-points): 1.8 min on 16 vCPUs (AMD EPYC).", "Our DFT code, r²SCAN single point with band energies (16 atoms, 64 k-points, bands at 4 k-points): 16 s on 4 vCPUs (AMD EPYC).", "Our DFT code, r²SCAN DFPT Γ-point phonons, permittivity and Born charges with their ground state (16 atoms, 48 k-points, further k-points of its own for the field's response): 88 s on 16 vCPUs (AMD EPYC).", "pydefect, finite-size charge corrections, 23 runs: 2 to 6 s each on 4 vCPUs, summing to 69 s.", "Its runs, timed or not, include those on the perfect crystal, and the semilocal search for the defect's structures."]}}